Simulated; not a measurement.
{"formula": "CoAl2O4", "space_group": "P3m1", "property": "magnetic ground state among collinear orders", "method": {"name": "r²SCAN+U (U = 2.3 eV on Co)", "program": "dft", "known_error": "On oxides and halides with a U in our tests, it told rightly whether a magnet has a net moment or is an antiferromagnet in 158 of 184, missed measured ordered moments by 0.3 μB on average, and gave an order to 10 of 11 that really have none. Its competing phases and elements may have used any of our builds. Put on one zero, their energies agreed within 0.13 meV per atom in nine of ten, but about one magnetic run in fifty ended in another state."}, "notes": ["The moments are spins alone, and a site's is that within a sphere whose radius is about 0.4 of its atom's shortest bond.", "A label such as Co1 counts that element's sites, in the structure's order.", "In our tests on oxides, the gap in r²SCAN with a U missed measured ones by 0.5 eV on average, and was about as often too wide as too narrow."], "caution": "Some of these results are doubtful; see the notes after them.", "values": {"magnetic_order": "ferrimagnetic", "kind_of_order_is_decided_in_this_method": true, "net_moment_μB_per_formula_unit": 0.0, "site_moments_μB": {"Co1": 2.5, "Co2": -2.48, "Co3": -2.56, "Co4": 2.51, "Co5": 2.45, "Co6": -2.49, "O1": -0.04, "O2": 0.03, "O3": 0.04, "O5": -0.04, "O8": 0.04, "O9": -0.04, "O10": 0.04, "O11": -0.04, "O12": -0.03}, "list_of_orders": [{"order": "spins opposed in all of the Co3–Co5 pairs at 3.36 Å, none of the Co4–Co5 pairs at 3.44 Å, all of the Co1–Co2 pairs at 3.51 Å and none of the Co1–Co3 pairs at 5.29 Å", "energy_meV_per_magnetic_atom": -11.8}, {"order": "the ground state's order (spins opposed in all of the Co3–Co5 pairs at 3.36 Å, none of the Co4–Co5 pairs at 3.44 Å, all of the Co1–Co2 pairs at 3.51 Å and all of the Co1–Co3 pairs at 5.29 Å)", "energy_meV_per_magnetic_atom": -11.7}, {"order": "spins opposed in all of the Co3–Co5 pairs at 3.36 Å, none of the Co4–Co5 pairs at 3.44 Å, none of the Co1–Co2 pairs at 3.51 Å and none of the Co1–Co3 pairs at 5.29 Å", "energy_meV_per_magnetic_atom": -11.7}, {"order": "parallel spins", "energy_meV_per_magnetic_atom": 0}]}, "structure": {"cell": {"a": 5.727, "c": 14.065}, "sites": [["Co", "1a", 0, 0, 0], ["Co", "1a", 0, 0, 0.2493], ["Co", "1a", 0, 0, 0.6234], ["Co", "1b", "1/3", "2/3", 0.3374], ["Co", "1b", "1/3", "2/3", 0.5817], ["Co", "1c", "2/3", "1/3", 0.9187], ["Al", "1b", "1/3", "2/3", 0.961], ["Al", "1c", "2/3", "1/3", 0.2927], ["Al", "1c", "2/3", "1/3", 0.6701], ["Al", "3d", 0.1684, 0.8316, 0.7937], ["Al", "3d", 0.5001, 0.4999, 0.1268], ["Al", "3d", 0.8353, 0.1647, 0.4577], ["O", "1a", 0, 0, 0.387], ["O", "1a", 0, 0, 0.8575], ["O", "1b", "1/3", "2/3", 0.1958], ["O", "1b", "1/3", "2/3", 0.7239], ["O", "1c", "2/3", "1/3", 0.0575], ["O", "1c", "2/3", "1/3", 0.5406], ["O", "3d", 0.154, 0.846, 0.5283], ["O", "3d", 0.1857, 0.8143, 0.0481], ["O", "3d", 0.4795, 0.5205, 0.8731], ["O", "3d", 0.522, 0.478, 0.381], ["O", "3d", 0.8135, 0.1865, 0.2042], ["O", "3d", 0.8352, 0.1648, 0.7192]], "relaxed_in": "r²SCAN+U (U = 2.3 eV on Co)", "starting_structure": "a calculated one from the Materials Project"}, "ground_state": {"method": "r²SCAN+U", "program": "dft", "energy_above_hull_meV_per_atom": 14}, "notes_on_the_results": {"notes": ["By their coarse meshes of k-points, the list's energies can be several meV off.", "The crystal lies 14 meV per atom above another structure of this formula, one from the Materials Project in space group Fd-3m.", "Spins are opposed in all of the Co3–Co5 pairs at 3.36 Å and in none of the Co4–Co5 pairs at 3.44 Å.", "No state is clearly lower than this one, of those found from 47 collinear starts. The list's distances and energies, per Co, are from rougher runs with fewer k-points, on the structure relaxed from parallel spins. With the two compared states relaxed and with the full k-points, this state lies 11.8 meV per Co below parallel spins. The list leaves out further states, from −11.5 up.", "The electrons with a U may settle in several states, and this is the lowest that a search found in this cell. The orbitals with a U have less symmetry than the starting structure, and the atoms were free to follow. A run that starts from free atoms' orbitals, with high parallel spins, ends instead in a metal. That lies 22 meV per atom above the lowest state that a search of the orbitals finds, with both on a starting guess that a learned potential had relaxed and DFT hadn't."]}}